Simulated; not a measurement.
{"formula": "Lu5Ge3", "space_group": "P6_3/mcm", "property": "relaxed structure and ground state", "method": {"name": "r²SCAN+D4", "program": "dft", "in_general": "The crystal is relaxed with density functional theory in a plane-wave PAW code, using r²SCAN+D4, with spin. That is r²SCAN, a meta-GGA functional, with the D4 correction for dispersion forces. DFT starts from a learned potential's guess (PET-MAD or PET-OMat) where that lies near the starting structure, and from the starting structure too where the guess goes far. A few collinear magnetic orders are tried wherever a moment survives, and the relaxation keeps the starting symmetry unless such an order lowers it. All this is at 0 K, for perfectly ordered crystals, without zero-point energy, spin–orbit coupling or a Hubbard U. D4 adds an attraction between pairs of atoms, whose strength goes by their elements, their numbers of neighbours and their estimated charges, and a term for triples. For many elements the pairs' strength can change abruptly with the number of neighbours, which put steps of up to 40 meV per atom in the energies of their measured crystals as we scaled the cells. Such steps turned up with Be, Na, Mg, K, Ca, Cr, Mn, Fe, Co, Ni, Rb, Sr, Tc, Ru, Pd, In, Sn, Cs, Ba, Eu, Re, Os, Tl and Pb, though seldom with some of them. Smaller ones, of up to about 7 meV per atom, also turned up with some of the other elements, most often Mo and W."}, "structure": {"cell": {"a": 8.226, "c": 6.17}, "sites": [["Lu", "4d", "1/3", "2/3", 0], ["Lu", "6g", 0.2411, 0, 0.25], ["Ge", "6g", 0.6065, 0, 0.25]], "relaxed_in": "r²SCAN+D4", "starting_structure": "a calculated one from the Materials Project", "before_relaxation": {"space_group": "P6_3/mcm", "cell": {"a": 8.233, "c": 6.204}, "sites": [["Lu", "4d", "1/3", "2/3", 0], ["Lu", "6g", 0.2412, 0, 0.25], ["Ge", "6g", 0.6064, 0, 0.25]]}}, "values": {"volume_Å3_per_atom": 22.6, "density_g_per_cm3": 10.04, "formation_energy_eV_per_atom": -0.881, "band_gap_eV": 0.0, "magnetic_order": "none"}, "notes_on_the_results": {"notes": ["Relaxed Lu₅Ge₃: space group P6_3/mcm, 16 atoms in the primitive cell, 22.60 Å³ per atom, 10.04 g/cm³", "Neighbours: Lu1 has 6 Ge at 2.96 Å and 8 Lu (2 at 3.08 and 6 at 3.54 Å). Lu2 has 5 Ge (2 at 2.83, 1 at 3.01 and 2 at 3.33 Å) and 10 Lu (2 at 3.44, 4 at 3.54 and 4 at 3.67 Å). Ge has 9 Lu at 2.83 to 3.33 Å. The shortest Ge–Ge distance is 3.55 Å.", "Formation energy: −0.881 eV per atom, from hcp Lu (space group P6_3/mmc, ferromagnetic in r²SCAN+D4, unlike the real metal; the moments lower it by about 25 meV per atom) and Ge (space group Fd-3m).", "Magnetism: no moments. No lower state came from starting with parallel or opposed spins.", "Band gap (r²SCAN+D4): none, so it is a metal. The density of states at the Fermi level, averaged over about 0.1 eV, is 0.43 per eV per atom."]}, "run_times": {"this_calculation": ["r²SCAN+D4 single point, 8 runs (16 atoms): from 11 s (150 k-points, light settings) to 48 s (150 k-points, spin-polarised, light settings) on 4 vCPUs (AMD EPYC), summing to 4.1 min.", "r²SCAN+D4 single point, 3 runs (spin-polarised, light settings): from 21 s (16 atoms, 150 k-points) to 59 s (32 atoms, 75 k-points) on 16 vCPUs (AMD EPYC), summing to 1.8 min.", "r²SCAN+D4 relaxation (16 atoms, 150 k-points, 5 steps): 21 s on 16 vCPUs (Intel Xeon).", "r²SCAN+D4 single point with band energies (16 atoms, 175 k-points, bands at 78 k-points): 61 s on 16 vCPUs (Intel Xeon).", "Together these used 67 vCPU-minutes."]}}